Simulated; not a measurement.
{"material": "amorphous Hf₇₃Lu₂₇ oxide", "family": "amorphous high-κ oxides", "design": {"base": "Hf", "second": "Lu", "second_percent": 27, "third": null, "third_percent": 0, "fourth": null, "fourth_percent": 0, "nitrogen": 0}, "nominal_atomic_percent": {"Hf": 25.48, "Lu": 9.42, "O": 65.1}, "method": "The learned potential PET-MAD-S 1.6 cooled 6 melts of about 102 atoms (starting temperature 4200 to 4500 K) at 93 to 99 K/ps, with its pressure corrected to DFT's, to 45% of their starting temperature, and then to 300 K in a few ps. r²SCAN+rVV10 then relaxed each glass's atoms and volume at 0 K. Springs kept the hot anions from pairing. So fast a quench leaves more disorder than a real glass has, and the composition may really crystallise or unmix. VASP then calculated the cells in r²SCAN+rVV10 at one k-point, without spin. A cell counts as relaxed if no force is over 0.15 eV/Å. A learned potential proposes how the ions follow a strain or a field, and directions in which it slides are pinned. That can leave one cell's modulus a fifth too high. The moduli are Voigt's averages, an upper bound. Neighbours are counted within 1.32 times the cation's usual distance to its three nearest anions, and their means are over the cations. The mean bond length averages each kind of bond's median. The formation energy is from the elements' crystals and molecules, whose runs had their own cutoff and k-meshes, with no correction. The electrons' responses are plain r²SCAN's. The spectrum is of independent electrons on a finer mesh, with the empty bands raised by HSE06's shift. Tauc's line is fitted where α is 30,000 to 200,000 per cm, and no gap is given where it ends well below the cells' lowest transitions. The index is at 633 nm, from ε∞ in a finite field, with that spectrum's dispersion.", "check_against_measurements": {"summary": "Against measurements on dense films and bulk glasses of oxides and oxynitrides, this method's mean error, and its root-mean-square error in a change, were: density 1% low and 5% (45 cases); Young's modulus 18% low and 21% (29 cases); index 1% high and 3% (34 cases); dielectric constant κ 3% low and 37% (76 cases); Tauc gap 13% low and 23% (31 cases, and 1 with no value). Over amorphous materials of all sorts, they were 1% high and 2% for 50 bond lengths, and 1% high and 13% for 53 coordination numbers. No formation energy or thermal conductivity was compared.", "properties": {"density": {"bar": "met", "least_change_taken_as_resolved": "12%"}, "Young's modulus": {"bar": "missed, with an error in a change of 21% (23% among films), against a bar of 11% and 64% for predicting no change", "least_change_taken_as_resolved": "26%"}, "refractive index": {"bar": "missed, with an error in a change of 4.1% among films, against a bar of 3.5% and 19% for predicting no change", "least_change_taken_as_resolved": "7%"}, "dielectric constant κ": {"bar": "missed, with an error in a change of 37% (45% among films), against a bar of 15% and 90% for predicting no change", "least_change_taken_as_resolved": "57%"}, "Tauc gap": {"bar": "missed, with an error in a change of 23%, against a bar of 9% and 39% for predicting no change", "least_change_taken_as_resolved": "26%"}, "mean bond length": {"bar": "missed, with an error in a change of 2.7% among films, against a bar of 2% and 22% for predicting no change", "least_change_taken_as_resolved": "4%"}, "mean coordination number": {"bar": "missed, with an error in a change of 13% (15% among films), against a bar of 10% and 69% for predicting no change", "least_change_taken_as_resolved": "17%"}}}, "density_g_per_cm3": {"mean": 9.273, "standard_error": 0.093, "cells": 6}, "youngs_modulus_gpa": {"mean": 138.196, "standard_error": 7.322, "cells": 6}, "refractive_index": {"mean": 2.056, "standard_error": 0.007, "cells": 4}, "static_dielectric_constant": {"mean": 17.571, "standard_error": 0.578, "cells": 4}, "tauc_gap_ev": {"mean": 5.468, "standard_error": 0.058, "cells": 4}, "mean_coordination": {"mean": 6.268, "standard_error": 0.083, "cells": 6}, "mean_bond_length_angstrom": {"mean": 2.137, "standard_error": 0.004, "cells": 6}, "formation_energy_ev_per_atom": {"mean": -3.74, "standard_error": 0.006, "cells": 6}, "reuss_lower_bound_on_youngs_modulus_gpa": 125.816, "neighbours": {"Hf": {"O": {"number": 6.161, "median_distance_angstrom": 2.091}}, "Lu": {"O": {"number": 6.552, "median_distance_angstrom": 2.254}}, "O": {"Hf": {"number": 2.406, "median_distance_angstrom": 2.091}, "Lu": {"number": 0.957, "median_distance_angstrom": 2.254}}}, "spectrum": {"note": "Near and below the gap it includes the defect states that so fast a quench leaves.", "photon_energy_ev": [4.5, 5.0, 5.5, 6.0, 6.5, 7.0, 7.5, 8.0, 8.5], "epsilon_2": [0.0, 0.0, 0.044, 0.367, 1.303, 2.617, 3.983, 4.842, 5.163]}, "notes_on_the_results": {"remarks": ["HSE06's highest filled and lowest empty levels at Γ, which may be a defect's, lie 5.36, 5.20, 5.27, 5.59 eV apart in the cells. It puts the six levels on each side of the gap 1.13 eV further apart, on average, than r²SCAN does.", "Tauc's line is fitted to the cells' mean r²SCAN spectrum of independent electrons, raised by that much, where α is 30,000 to 200,000 cm⁻¹. α first reaches 10,000 cm⁻¹ at 5.65 eV and 100,000 cm⁻¹ at 6.30 eV.", "The cells' own indices are 2.050, 2.052, 2.078, 2.045, and those cells' mean density is 9.383 g/cm³."]}, "run_times": ["melt and quench on the learned potential PET-MAD-S 1.6 (with VASP's single points, to correct its pressure), 6 runs (98 to 103 atoms): 10,493 to 18,456 s each on 4 vCPUs (AMD EPYC).", "r²SCAN+rVV10 relaxation in VASP, 6 runs (98 to 103 atoms): 1,356 to 7,439 s each on 16 vCPUs (AMD EPYC, Intel Xeon).", "r²SCAN response to a field in VASP, 4 runs (98 to 103 atoms): 3,000 to 4,739 s each on 16 vCPUs (AMD EPYC).", "r²SCAN+rVV10 force constants in VASP, 4 runs (98 to 103 atoms): 895 to 1,700 s each on 16 vCPUs (AMD EPYC, Intel Xeon).", "r²SCAN+rVV10 elastic constants in VASP, 6 runs (98 to 103 atoms): 1,211 to 3,251 s each on 16 vCPUs (AMD EPYC, Intel Xeon).", "HSE06 levels in VASP, 4 runs (98 to 103 atoms): 360 to 613 s each on 16 vCPUs (AMD EPYC, Intel Xeon).", "r²SCAN optical spectrum in VASP, 4 runs (98 to 103 atoms): 762 to 1,132 s each on 16 vCPUs (AMD EPYC, Intel Xeon)."]}